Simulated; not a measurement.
{"formula": "InSiS3", "space_group": "C2/m", "property": "point defect", "of": {"defect": "N on S's site", "site": ["S", "4i", 0.3091, 0, 0.1141]}, "method": {"name": "r²SCAN+rVV10 supercell at one k-point, searched from several starting structures in PBEsol, corrected for its size, and set against HSE06's band edges", "program": "VASP 6.6.1, with our DFT code for the band edges and the permittivity, and pydefect 0.10.1 for the correction", "known_error": "Twenty-four acceptors' levels were 0.26 eV from measured ones on average, and mostly too deep; formation energies were 0.5 eV off for Schottky and Frenkel pairs, nearly all in halides, and a like calculation of neutral oxygen vacancies was 0.8 eV off."}, "notes": ["Charges from +3 to −1 were calculated, in a supercell of 50 atoms whose images lie 10.3 Å apart. There, at one mean-value k-point, away from Γ, VASP relaxed 17 defect structures with PBEsol, and then, with r²SCAN+rVV10, the best at each charge that the defect held. A relaxation stops, often at its first step in the second functional, once it is predicted to gain under 4 meV more in the first or 8 meV in the second, and that gain is counted. One that runs out of steps may have up to 50 meV left. The size correction (after Kumagai and Oba) uses a static permittivity of 7.3 to 14.6 by axis. Of three sites it is on the one that is lowest at a charge of −1, by 0.00 and 0.07 eV in PBEsol. Its other charges were started only there, and on another site its levels may differ.", "Only the nearest neighbours are listed, so longer bonds may be left out.", "The remaining notes are on the crystal's structure and ground state.", "The gap in r²SCAN+rVV10 is typically 20 to 30% too narrow, by our tests."], "caution": "Some of these results are doubtful; see the notes after them.", "values": {"stable_charges": null, "transition_levels": null, "formation_energy_with_fermi_level_at_valence_band_top_eV": null, "formation_energy_with_fermi_level_in_mid_gap_eV": null}, "structure": {"cell": {"a": 11.987, "b": 3.532, "c": 10.344, "beta": 91.49}, "sites": [["In", "4i", 0.0937, 0, 0.082], ["Si", "4i", 0.3942, 0, 0.2956], ["S", "4i", 0.1464, 0, 0.5897], ["S", "4i", 0.3091, 0, 0.1141], ["S", "4i", 0.4303, 0, 0.7359]], "relaxed_in": "r²SCAN+rVV10", "starting_structure": "a calculated one from the Alexandria database"}, "ground_state": {"method": "r²SCAN+rVV10", "program": "our DFT code", "energy_above_hull_meV_per_atom": 61, "magnetic_order": "none"}, "notes_on_the_results": {"notes": ["The band edges are HSE06's, by our DFT code, 2.3 eV apart. Aligned by the mean electrostatic potential, HSE06's valence-band top lies 0.25 eV below r²SCAN+rVV10's, and its conduction-band bottom 0.20 eV above r²SCAN+rVV10's, whose gap is 1.84 eV with the supercell's settings. Unless it is said below, a deep level stays put while those edges move, so its depth changes by that edge's shift.", "The defect's levels aren't settled, since at a charge of +3 the whole cell rearranged. Started from the same rearrangement, the perfect supercell gains nothing that matters in PBEsol, so the rearrangement is the defect's own, and reaches too far for this cell.", "The study goes on without counting those runs of the defect, so none of the numbers below is settled. As the Fermi level rises through the gap, the defect's charge goes from +2 to +1, then −1. (+2/+1) lies 0.37 eV above the valence-band top and 1.91 eV below the conduction-band bottom. (+1/−1) lies 0.78 eV above the valence-band top and 1.51 eV below the conduction-band bottom. It takes more than one electron at once, but there the charge 0 lies 0.02 eV higher with its hole self-trapped (and its self-interaction taken out), so near that a negative U isn't shown. A missing state could only deepen the acceptor level.", "At a charge of −1, it has 1 Si at 1.71 Å, where S had 1 Si at 2.11 Å. At a charge of +1, it has 1 Si at 1.72 Å, where S had 1 Si at 2.11 Å, and lies 0.4 Å off the site, and one In atom has moved 0.9 Å towards the defect's site. At a charge of +2, with one unpaired electron and 51% of the atoms' spin on two In, one N and one S, it has 1 Si at 1.72 Å, where S had 1 Si at 2.11 Å, and lies 0.4 Å off the site, and one In atom has moved 0.9 Å towards the defect's site.", "Formation energy, not settled: 2.39 eV with the Fermi level in mid-gap (1.61 eV at the valence-band top and 1.25 eV at the conduction-band bottom), under the conditions of growth that favour the defect most, with chemical potentials, counted from the elements at 0 K, of −2.21 eV for N and −1.04 eV for S, in equilibrium with solid InS from the Materials Project, solid SiS₂ from the Materials Project, solid In₂S₃ from the Materials Project and solid Si₃N₄ from the Materials Project. These energies put the crystal 60 meV per atom above its competing phases of other formulas, so it is taken as level with them, which narrows the chemical potentials' range or fixes them.", "At a charge of 0 the defect can capture an electron from the conduction-band bottom, which frees 1.53 eV. Its luminescence isn't settled, since its levels aren't, so these numbers are only for information. The atoms then move, by 3.8 amu^½ Å in mass-weighted distance, and give 0.58 eV to phonons, so the emission peaks at 0.95 eV. Of that relaxation, 0.13 eV is the correction for the cell's size, mostly for the ions' polarisation beyond it. The motion and its forces are only those within the cell. By the forces that set off that motion, the phonons' mean energy is 24 meV, and so the Huang–Rhys factor is 24. That makes the band 0.28 eV wide at half its height in the cold, and 0.42 eV at 300 K. The two states' parabolas cross 0.39 eV up, which is the classical barrier to capture without light. Any error in HSE06's gap passes into these energies. This capture is at the level (0/−1), 0.75 eV above the valence-band top and 1.53 eV below the conduction-band bottom. That isn't among the levels above, since the state at a charge of 0 misses being stable by 0.02 eV where it comes nearest. In that state the hole traps itself. It is shared by two In that were already bonded, and hold 28% and 13% of its orbital. Their bond lengthens from 2.89 to 3.26 Å. The first In's 5 bonds to S, of 2.70 to 2.83 Å, shorten by between 0.07 and 0.15 Å.", "At a charge of +3 at least one starting structure didn't settle, or rearranged the whole cell, and is left out.", "These further numbers aren't settled. Another state at a charge of +3 isn't counted, since the whole cell rearranged. If it is counted, then by r²SCAN+rVV10's own states, at +3, +2, +1, 0 and −1, without the trapped one, (+3/+1) lies 0.38 eV above the valence-band top.", "The remaining notes are on the crystal's structure and ground state.", "The crystal lies 61 meV per atom above another structure of this formula, one built by analogy with a form of InSiTe₃, in space group P-31m."]}, "run_times": {"this_property": ["Our DFT code, r²SCAN single point, 2 runs (10 atoms): 8 s (60 k-points) and 14 s (192 k-points) on 4 vCPUs (AMD EPYC).", "Our DFT code, r²SCAN single point with band energies (10 atoms, 60 k-points, bands at 105 k-points): 8 s on 16 vCPUs (AMD EPYC).", "Our DFT code, r²SCAN single point with band energies, 2 runs (10 atoms, 60 k-points): 9 s (bands at 44 k-points) and 11 s (bands at 33 k-points) on 4 vCPUs (AMD EPYC).", "Our DFT code, HSE06 single point with band energies (10 atoms, 60 k-points, bands at 6 k-points): 86 s on 16 vCPUs (AMD EPYC).", "Our DFT code, r²SCAN single point with band energies (10 atoms, 96 k-points, bands at 4 k-points): 14 s on 4 vCPUs (Intel Xeon).", "Our DFT code, r²SCAN DFPT Γ-point phonons, permittivity and Born charges with their ground state (10 atoms, 80 k-points, further k-points of its own for the field's response): 22 s on 16 vCPUs (AMD EPYC).", "pydefect, finite-size charge corrections, 42 runs: 2 to 4 s each on 4 vCPUs, summing to 97 s.", "Its runs, timed or not, include those on the perfect crystal, and any on an element, but not those behind its hull of competing phases."]}}